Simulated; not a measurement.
{"formula": "Ta2Te", "space_group": "C2/m", "property": "relaxed structure and formation energy", "method": {"name": "r²SCAN", "program": "dft", "known_error": "On compounds other than oxides and halides in our tests, it missed measured formation enthalpies by 0.06 eV per atom and volumes by 1.6% on average. Its competing phases and elements may have used any of our builds. Put on one zero, their energies agreed within 0.13 meV per atom in nine of ten, but about one magnetic run in fifty ended in another state."}, "notes": ["A learned potential took the relaxation's first steps, and DFT finished it. No distortion of lower symmetry was looked for, except any that an order of spins or orbitals brings, so the crystal may be unstable against one.", "The values with spin–orbit coupling rest on a further run, with no atom moved. All the others leave it out.", "The hull is built from a list of measured and predicted phases of these elements, in the same method. Most of those were relaxed by a learned potential and then loosely by DFT, which in a few left the potential's cell as it was.", "In our tests the cohesive energies of 22 transition metals missed by 0.4 eV per atom on average, and a compound carries its elements' errors in proportion.", "The states at the Fermi level are averaged over about 0.1 eV.", "A label such as Ta1 counts that element's sites, in the structure's order.", "The formation energy is relative to bcc Ta and trigonal Te."], "values": {"formation_energy_eV_per_atom": -0.179, "energy_above_hull_meV_per_atom": 95, "cohesive_energy_eV_per_atom": 6.24, "band_gap_eV": 0.0, "states_at_fermi_level_per_eV_per_atom": 0.42, "unenhanced_sommerfeld_coefficient_mJ_per_K2_per_mol_of_atoms": 1.0, "density_g_per_cm3": 13.15, "volume_Å3_per_atom": 20.61, "magnetic_order": "none", "formation_energy_with_spin_orbit_eV_per_atom": -0.183, "band_gap_with_spin_orbit_eV": 0.0, "states_at_fermi_level_with_spin_orbit_per_eV_per_atom": 0.4, "dimensions_of_bonding": 3, "is_polar": false, "nearest_neighbours_Å": {"Ta–Ta": 2.77, "Ta–Te": 2.79}, "neighbours": {"Ta1": "11 Ta at 2.77 to 3.56 Å and 2 Te at 2.82 Å", "Ta2": "5 Te (2 at 2.79, 1 at 2.82 and 2 at 2.83 Å) and 8 Ta (2 at 2.85 and 6 at 3.24 to 3.56 Å)", "Ta3": "12 Ta at 2.85 to 3.56 Å and 2 Te at 2.99 and 3.08 Å", "Ta4": "11 Ta at 2.77 to 3.57 Å and 3 Te (2 at 2.88 and 1 at 2.92 Å)", "Te1": "6 Ta at 2.79 to 2.99 Å", "Te2": "6 Ta at 2.82 to 3.08 Å"}, "lowest_mixture_of_other_formulas": [{"formula": "Ta21Te13", "space_group": "P6mm", "share_of_atoms": 0.872, "formation_energy_eV_per_atom": -0.313, "structure_is_from": "the Materials Project"}, {"formula": "Ta", "space_group": "P-42_1m", "share_of_atoms": 0.128, "formation_energy_eV_per_atom": -0.01, "lies_below_the_elements_reference": true, "structure_is_from": "the Materials Project"}], "energy_above_that_mixture_meV_per_atom": 95}, "structure": {"cell": {"a": 14.648, "b": 3.563, "c": 9.489, "beta": 93.06}, "sites": [["Ta", "4i", 0.0843, 0, 0.4136], ["Ta", "4i", 0.2142, 0, 0.1475], ["Ta", "4i", 0.2582, 0, 0.6197], ["Ta", "4i", 0.4116, 0, 0.3628], ["Te", "4i", 0.1397, 0, 0.8668], ["Te", "4i", 0.4326, 0, 0.817]], "relaxed_in": "r²SCAN", "before_relaxation": {"source": "a calculated one from the Alexandria database", "space_group": "C2/m", "cell": {"a": 14.662, "b": 3.558, "c": 9.536, "beta": 92.29}, "sites": [["Ta", "4i", 0.0854, 0, 0.4119], ["Ta", "4i", 0.2174, 0, 0.1413], ["Ta", "4i", 0.2567, 0, 0.6202], ["Ta", "4i", 0.4127, 0, 0.3646], ["Te", "4i", 0.1352, 0, 0.8666], ["Te", "4i", 0.4305, 0, 0.8196]]}}, "notes_on_the_results": {"notes": ["Through its 2 to 5 Te, each Ta shares edges with 1 to 8 Ta, and corners with 6 to 13 Ta (Ta–Te–Ta 60 to 142°).", "Another structure of this formula, one built by analogy with a form of Ta₂Se, in space group P4/nmm, lies 71 meV per atom below the crystal. That structure has a formation energy of −0.250 eV per atom and 22.2 Å³ per atom, and is listed with 6 atoms in its primitive cell. On its own mesh of k-points, that structure's gap is zero in r²SCAN.", "No lower state came from starting with parallel spins."]}, "run_times": {"relaxation_and_ground_state": ["The learned potential PET-MAD, first guess at the structure, which DFT may not use (12 atoms): 12 s on 4 vCPUs (AMD EPYC).", "r²SCAN single point, 2 runs (12 atoms): 14 s (144 k-points, light settings) and 18 s (40 k-points, spin-polarised) on 4 vCPUs (AMD EPYC).", "r²SCAN single point, 3 runs (12 atoms): from 11 s to 15 s (both of those: 144 k-points, spin-polarised, light settings) on 16 vCPUs (AMD EPYC), summing to 40 s.", "r²SCAN relaxation (12 atoms, 180 k-points, 7 steps): 18 s on 16 vCPUs (AMD EPYC).", "r²SCAN single point with band energies (12 atoms, 225 k-points, bands at 239 k-points): 21 s on 16 vCPUs (AMD EPYC).", "r²SCAN single point with density of states (12 atoms, 80 k-points, 640-point k-mesh for the density of states): 10 s on 16 vCPUs (AMD EPYC).", "r²SCAN+SOC single point with density of states (12 atoms, 80 k-points, 640-point k-mesh for the density of states): 46 s on 16 vCPUs (AMD EPYC).", "Together these used 39 vCPU-minutes."]}}